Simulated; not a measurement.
{"step": "SiHF3* → SiF3* + H*", "face": "hexagonal MoSi₂(10-11)", "about": "Part of a network of reactions for the thermal atomic layer deposition of MoSi2 on itself. The slab was cut from the crystal at rev-vdW-DF2's lattice (a = 4.612, c = 6.600 Å), and is 6.8 Å thick, with its lowest 45% of atoms held and Si outermost. In rev-vdW-DF2 it had the lowest surface energy, by only 0.7%, of 24 endings of 6 low-index faces that aren't polar, each in its smallest cell, at chemical potentials midway between those of the film's equilibria with its two neighbouring solids. In rev-vdW-DF2's tests of this slab with Cl, CO and an adatom, a finer k-mesh than the energies' moved an energy of adsorption by up to 0.02 eV (1.5%), a wider cell (where the site was the same) by 0.02 eV (1.3%), and more held layers by 0.03 eV (2.0%), where the percentages are of those energies' mean size. The solid MoSi2 of a cycle's reactions is the usual form, against which this one's static energy is +0.028 eV an atom in rev-vdW-DF2. The film is taken to be this form of the crystal, though it may grow in another, or be amorphous.", "method": "Plane-wave PAW DFT in our DFT code. rev-vdW-DF2 made the structures and vibrations, from starts that learned potentials proposed, and r²SCAN+rVV10, optB88-vdW and RPBE are single points on those structures. optB88-vdW is close kin to rev-vdW-DF2, so their agreement shows little, and RPBE has no dispersion, so it binds large fragments too weakly. A star marks what is adsorbed. Each fragment is alone in its cell on a clean face, where a film that grows is crowded and rough. Energies are electronic, with no zero-point energy unless they say so. The slab is Mo18Si42, with its lowest 27 atoms held, in a cell of 1.07 nm² by 25 Å, with a dipole correction. Its k-mesh is 2×2 shifted for structures and 3×3 for energies, which are extrapolated from a Gaussian smearing of 0.2 eV. Each energy had a search for lower electronic states. rev-vdW-DF2's also tested for a magnet, and the other methods have spin only where it found one. Wavenumbers are with the slab held still, so by the reduced mass the stretch of a bond to one of its atoms is too low, by up to about half where that atom is much the lighter. Reactants and products are each at their lowest found, and apart, from runs that aren't among those timed here. For a metal complex that any cycle doses, a whole silane, H2, O2, O3 and N2O, that is only among the forms in which it lands from the gas. Free molecules and solids were relaxed in rev-vdW-DF2 too, in cells and meshes of their own, and each method has one cutoff for them and the slab. Atoms count as bonded within 1.22 times the sum of their covalent radii plus 0.1 Å, and hollows of different stacking aren't told apart.", "search": "The learned potential PET-MAD began 18 scans and 40 guesses with the bonds half made, and refined the lowest, which it also tried at 24 other places. Another learned potential climbed from 32 copies of the lowest tops. DFT tried 2 of the lowest paths, and a lower one may exist. Moves between sites and conformers are taken to be faster than the step. One calculator jumped between all these structures, which is the likely cause of any warning on its trajectory's energy.", "known_errors": ["Against 15 barriers of small molecules on Ru, Rh, Ir and NiAl, derived from measurements (three are those of functionals that match molecular beams, one of them RPBE), the mean absolute error was 0.41 eV (46% of the mean size) in rev-vdW-DF2, 0.50 (55%) in r²SCAN+rVV10, 0.35 (39%) in optB88-vdW and 0.16 (18%) in RPBE. On average rev-vdW-DF2 put the 7 from the gas 0.56 eV (77%) too low, the 5 splittings on the surface 0.29 eV (31%) too low and the 3 recombinations 0.28 eV (22%) too high. In rev-vdW-DF2, 29 differences between them of over 0.2 eV (0.87 on average) were 58% off, and 86% had the right sign. So rev-vdW-DF2 missed our pass mark (0.2 eV and 25%, with differences under 50% off and 85% right in sign). RPBE met it. Trends between faces are barely tested. No measured case had a halogen, a precursor or a large ligand, or was on Mo or a silicide.", "A random 162 steps were searched again on PET-MAD alone, about three times as hard and from another seed. In rev-vdW-DF2 its top was over 0.1 eV lower (about 14% of a typical barrier) in 24, and that much higher in 11. Only 10 of the lower ones were converged saddles that lead to the products, and those were at most 0.5 eV lower.", "As a test of the program alone, VASP made r²SCAN+rVV10 single points on the same structures for 1099 steps of smaller fragments without spin. Its barriers differed from our DFT code's by a mean 0.004 eV (0.6% of their mean size), and by at most 0.03."], "outcome": "The top is a saddle that was converged on DFT's forces, with a negative curvature along its mode. DFT relaxations from its two sides gave the structures before and after it. Those could stop at 0.05 eV/Å, so either may be a shelf and no true minimum. The saddle's mode hardly changes the reacting Si–H distance, so it's mainly another motion, such as a turn, a slide or an approach to the slab.", "top_above_the_reactants_eV": {"rev-vdW-DF2": 0.46, "r²SCAN+rVV10": 0.41, "optB88-vdW": 0.49, "RPBE": 0.71, "range": "0.30 eV, 58% of their mean size (0.08 eV without RPBE)"}, "top_above_the_free_molecule_eV": {"rev-vdW-DF2": 0.22, "r²SCAN+rVV10": 0.14, "optB88-vdW": 0.19, "RPBE": 0.78, "range": "0.64 eV, 192% of their mean size (0.08 eV without RPBE)", "signs": "agree"}, "reaction_energy_eV": {"rev-vdW-DF2": -0.73, "r²SCAN+rVV10": -0.88, "optB88-vdW": -0.63, "RPBE": -0.33, "range": "0.55 eV, 86% of their mean size (0.25 eV without RPBE)", "signs": "agree"}, "rates": {"about": "By transition-state theory, at kT/h over the highest in free energy of the top and the two sides, with no tunnelling, diffusion or count of equivalent paths. Where two fragments meet, a constant is per site, and is to be multiplied by both coverages. The adsorbate's atoms vibrate harmonically on a rigid slab, with imaginary modes and those under 50 cm⁻¹ raised to that, which understates the entropy of what is loosely bound.", "°C": [200, 300, 400], "forward": {"rev-vdW-DF2_zero_point_change_to_the_top_eV": -0.03, "rev-vdW-DF2_prefactor_over_the_top_at_300_°C_per_s": "3.1e+11", "log10_rate_constant_per_s": {"rev-vdW-DF2": [6.9, 7.7, 8.2], "r²SCAN+rVV10": [7.4, 8.1, 8.6], "optB88-vdW": [6.5, 7.4, 8.0], "RPBE": [4.2, 5.5, 6.4], "range": [3.2, 2.6, 2.2], "range_without_RPBE": [0.9, 0.7, 0.6]}}, "backward": {"rev-vdW-DF2_zero_point_change_to_the_top_eV": 0.03, "rev-vdW-DF2_prefactor_over_the_top_at_300_°C_per_s": "8.2e+12", "log10_rate_constant_per_s": {"rev-vdW-DF2": [-0.1, 2.2, 3.8], "r²SCAN+rVV10": [-1.2, 1.3, 3.0], "optB88-vdW": [0.6, 2.7, 4.2], "RPBE": [1.5, 3.5, 4.9], "range": [2.7, 2.2, 1.9], "range_without_RPBE": [1.8, 1.4, 1.2]}}, "from_the_gas": {"about": "Of an ideal gas that is trapped at every collision, and then either leaves or takes this step, on 15 sites a nm².", "collisions_per_site_and_s_at_10_Pa": [8700.0, 7900.0, 7300.0], "log10_chance_per_collision": {"rev-vdW-DF2": [-6.2, -5.7, -5.2], "r²SCAN+rVV10": [-5.4, -5.0, -4.6], "optB88-vdW": [-5.9, -5.3, -5.0], "RPBE": [-12.2, -10.6, -9.4], "range": [6.8, 5.6, 4.8], "range_without_RPBE": [0.8, 0.7, 0.6]}}}, "in_rev-vdW-DF2": {"apart": {"SiHF3*": "no bond to the slab", "SiF3*": "Si to 1 Mo", "H*": "H to 1 Mo and 1 Si"}, "along_the_path": {"before": {"eV_against_the_top_on_the_structures_mesh": -0.43, "parting_Si2–H3_Å": 1.47, "bonded": "no bond to the slab"}, "top": {"eV_against_the_top_on_the_structures_mesh": 0.0, "parting_Si2–H3_Å": 1.5, "bonded": "H to 1 Mo"}, "after": {"eV_against_the_top_on_the_structures_mesh": -0.7, "parting_Si2–H3_Å": 2.07, "bonded": "Si to 1 Mo and 1 Si; H to 1 Mo and 1 Si"}}, "at_the_top": {"bonds_to_the_slab_Å": {"H3–Mo(s)": [2.06]}, "own_bonds_Å": {"F1–Si2": 1.59, "Si2–H3": 1.5, "Si2–F4": 1.58, "Si2–F5": 1.58}, "bader_charge_e": -0.09, "bader_charges_e": {"F1": -0.84, "Si2": 3.13, "H3": -0.68, "F4": -0.86, "F5": -0.84}, "work_function_eV": {"clean": 5.07, "with_it": 5.16}, "d_band_centre_of_the_bonded_atoms_when_clean_eV": -0.1, "largest_move_of_a_slab_atom_Å": 0.28, "wavenumbers_cm-1": "53i 26 34 38 113 138 292 296 372 621 743 841 934 946 2003", "structure_Å": "F1 0.00 0.00 2.72; Si2 -1.41 -0.48 2.18; H3 -1.69 0.30 0.93; F4 -1.36 -2.06 2.07; F5 -2.52 -0.09 3.23; Mo(s) -1.63 0.24 -1.12"}}, "notes": ["SiHF3* is taken as it lands from the gas, with no full bond from its Si to the slab. A form with one may be much lower, and may be the one in which it lands on another face."], "run_times": ["a search for a fragment's poses with the learned potential PET-MAD (65 atoms): 302 s on 16 vCPUs (AMD EPYC).", "a search for a step's saddles with the learned potential PET-MAD (65 atoms): 1,244 s on 16 vCPUs (AMD EPYC).", "rev-vdW-DF2 search for a saddle and its ends in our DFT code, with the learned potential PET-MAD choosing the steps, 2 runs (65 atoms): 521 to 608 s each on 16 vCPUs (Intel Xeon).", "rev-vdW-DF2 relaxation of a slab in our DFT code (60 atoms): 35 s on 16 vCPUs (Intel Xeon).", "rev-vdW-DF2 single point on a slab in our DFT code, with a search for lower electronic states, 3 runs (60 to 65 atoms): 21 to 159 s each on 16 vCPUs (AMD EPYC, Intel Xeon).", "r²SCAN+rVV10 single point on a slab in our DFT code, with a search for lower electronic states, 2 runs (60 to 65 atoms): 64 to 94 s each on 16 vCPUs (AMD EPYC, Intel Xeon).", "optB88-vdW single point on a slab in our DFT code, with a search for lower electronic states, 2 runs (60 to 65 atoms): 38 to 42 s each on 16 vCPUs (Intel Xeon).", "RPBE single point on a slab in our DFT code, with a search for lower electronic states, 2 runs (60 to 65 atoms): 24 to 33 s each on 16 vCPUs (AMD EPYC, Intel Xeon).", "searches for saddles and their ends with a learned potential, and not DFT (65 atoms): 26 s on one shared H100.", "rev-vdW-DF2 force constants of an adsorbate by finite differences in our DFT code (65 atoms): 534 s on 16 vCPUs (Intel Xeon)."]}